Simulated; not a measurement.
{"formula": "V8N", "space_group": "P4_2/mnm", "property": "plasma frequency and Fermi velocity", "method": {"name": "r²SCAN", "program": "The DFT code and BoltzTraP2 26.3.1", "known_error": "In our tests on 28 metals, its plasma frequencies missed the measured ones by 13% in the median and were mostly too high, most of all in the magnets Fe and FeSn, at 1.7 and 2.6 times the measured."}, "notes": ["BoltzTraP2 interpolated the bands from 1584 irreducible k-points. The sums over the Fermi surface are at 300 K, without spin–orbit coupling. The plasma frequency is Drude's, unscreened. All electrons are taken to have one mean free path λ, which isn't calculated. Correlations that make electrons heavier are left out."], "values": {"plasma_frequency_eV": 3.77, "rms_fermi_velocity_1e5_m_per_s": 2.64, "resistivity_times_mean_free_path_1e-16_ohm_m2": 9.64, "lowest_plasma_frequency_eV": 3.07, "highest_plasma_frequency_eV": 4.87, "resistivity_times_mean_free_path_along_best_axis_1e-16_ohm_m2": 5.92, "resistivity_times_mean_free_path_along_worst_axis_1e-16_ohm_m2": 14.0}, "structure": {"cell": {"a": 8.679, "c": 2.959}, "sites": [["V", "4f", 0.1569, 0.1569, 0], ["V", "4f", 0.3876, 0.3876, 0], ["V", "8i", 0.1148, 0.6269, 0], ["N", "2a", 0, 0, 0]], "relaxed_in": "r²SCAN", "starting_structure": "a calculated one from the Materials Project"}, "ground_state": {"method": "r²SCAN", "program": "dft", "energy_above_hull_meV_per_atom": 0, "magnetic_order": "none"}, "notes_on_the_results": {"notes": ["The plasma frequency is 3.07 eV in the ab plane and 4.87 along c, with a root mean square of 3.77.", "The resistivity times λ is 14.0 × 10⁻¹⁶ Ω m² in the ab plane and 5.92 along c, with a harmonic mean of 9.64."]}, "run_times": {"this_property": ["r²SCAN single point with band energies, 10 runs (18 atoms, 224 k-points): from 8 s (bands at 50 k-points) to 97 s (bands at 792 k-points) on 16 vCPUs, summing to 6.0 min.", "BoltzTraP2, band interpolation and Boltzmann transport, 5 runs (18 atoms, 20 bands): from 4 s (50 irreducible k-points) to 21 s (1,584 irreducible k-points) on 4 vCPUs (AMD EPYC), summing to 41 s.", "Together these used 99 vCPU-minutes."]}}